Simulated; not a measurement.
{"formula": "RbGe3P3", "space_group": "Pmc2_1", "property": "refractive index and optical absorption", "method": {"name": "r²SCAN+rVV10 by independent particles, moved to HSE06's gap, without excitons, local fields, phonons or spin–orbit coupling", "program": "dft", "known_error": "In our tests on 54 crystals with direct gaps over 1.2 eV, it missed the refractive index measured below the gap by 3% on average, while Abbe numbers were about a quarter too high, and absorption near the edge was often only half the measured."}, "notes": ["The onsets share the error of HSE06's gap. In our tests on 150 semiconductors to which it gave 1 to 4 eV, HSE06 missed the measured gap by 0.3 eV on average, and was up to about 1 eV too narrow in ionic ones.", "Coordinates of k are in the reciprocal axes of the conventional cell.", "The remaining notes are on the crystal's structure and ground state.", "The gap in r²SCAN+rVV10 is typically 20 to 30% too narrow, by our tests."], "caution": "The crystal's structure or ground state is in some doubt; see the notes after the results.", "structure": {"cell": {"a": 3.645, "b": 9.448, "c": 10.703}, "sites": [["Rb", "2a", 0, 0.112, 0], ["Ge", "2a", 0, 0.2477, 0.3007], ["Ge", "2a", 0, 0.5061, 0.3624], ["Ge", "2b", 0.5, 0.3474, 0.5911], ["P", "2a", 0, 0.3017, 0.7217], ["P", "2b", 0.5, 0.1804, 0.4331], ["P", "2b", 0.5, 0.4311, 0.9942]], "relaxed_in": "r²SCAN+rVV10", "starting_structure": "a calculated one, made by putting other elements into a structure from the Materials Project or the Crystallography Open Database and relaxing it with the learned potential PET-OMat"}, "values": {"refractive_index_at_long_wavelengths": 2.83, "electronic_permittivity": 8.03, "refractive_index_at_589_nm": 3.21, "refractive_index_at_589_nm_by_polarisation": {"along a": 3.33, "along b": 3.0, "along c": 3.29}, "birefringence_at_long_wavelengths": 0.25, "birefringence_at_589_nm": 0.333, "abbe_number": null, "onset_of_direct_absorption_at_1_per_μm_eV": 2.28, "onset_above_band_gap_eV": 0.51, "onset_of_direct_absorption_at_10_per_μm_eV": 2.84, "direct_absorption_at_589_nm_per_μm": 0, "efficiency_of_an_ideal_solar_cell_0.5_μm_thick_by_direct_absorption_percent": 12.6}, "ground_state": {"method": "r²SCAN+rVV10", "program": "dft", "energy_above_hull_meV_per_atom": 16, "magnetic_order": "none"}, "notes_on_the_results": {"notes": ["Every transition is moved up by 0.40 eV, which makes the least direct gap 2.13 eV, as in HSE06. The band gap in HSE06 is 1.77 eV, and without phonons nothing is absorbed between the two.", "The transition across r²SCAN+rVV10's least direct gap, at a point near k = (0, 0, 0.39), is weak: its Kane energy 2|p|²/m is 0.18 eV, as a mean over polarisations (0.00 along a, 0.15 along b and 0.40 along c). That is summed over the 2 transitions within about 0.03 eV of the lowest. The first transition at that point whose mean Kane energy is 1 eV or more lies 0.68 eV higher.", "Some polarisation reaches 1 per μm at 2.22 eV, and at 2.65 eV all of them do, a spread of 0.43 eV. By axis, it is first reached at 2.65 eV along a, 2.34 eV along b and 2.22 eV along c.", "Up to 9 eV, the mean ε₂, smoothed by 0.1 eV, has peaks of 15 at 4.5 eV and 15 at 5.1 eV.", "The mean index rises by 0.3763 from 656 to 486 nm, for an Abbe number of 5.9, which doesn't count, since the crystal absorbs at or near those wavelengths.", "Sunlight (AM1.5G) offers 20.5 mA/cm² above the band gap of 1.77 eV, of which a film 500 nm thick on a mirror, with no reflection at its front, absorbs 9.4 by direct transitions. With only the radiative loss of a perfect absorber with that gap, a film's efficiency would be 12.6%. With so indirect a gap a real film also absorbs with a phonon's help, as silicon does, and could be far more efficient.", "The remaining notes are on the crystal's structure and ground state.", "The crystal lies 16 meV per atom above another structure of this formula, one built by analogy with a form of RbGe₃As₃, in space group Pnma."]}, "run_times": {"this_property": ["HSE06 single point with band energies (14 atoms, 48 k-points, bands at 1 k-point): 31 s on 32 vCPUs (Intel Xeon).", "r²SCAN+rVV10 single point with independent-particle optics (14 atoms, 60 k-points, 30-point k-mesh for the optics, 133 bands, k·p interpolation between the k-points): 2.4 min on 4 vCPUs (Intel Xeon).", "r²SCAN+rVV10 single point with independent-particle optics (14 atoms, 60 k-points, 1 k-point for the optics, 26 empty bands): 79 s on 4 vCPUs (Intel Xeon).", "Together these used 31 vCPU-minutes."]}}